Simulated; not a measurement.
{"formula": "Hg3ZrO2F6", "space_group": "P-3m1", "property": "relaxed structure and formation energy", "method": {"name": "r²SCAN+rVV10", "program": "dft", "known_error": "On layered crystals in our tests, it missed measured formation enthalpies by 0.08 eV per atom and volumes by 1.9% on average; but in 131 F-rich crystals, r²SCAN+rVV10, mostly without a U, made every volume smaller than the measured one, by 6% on average. Its competing phases and elements may have used any of our builds. Put on one zero, their energies agreed within 0.13 meV per atom in nine of ten, but about one magnetic run in fifty ended in another state."}, "notes": ["A learned potential took the relaxation's first steps, and DFT finished it. No distortion of lower symmetry was looked for, except any that an order of spins or orbitals brings, so the crystal may be unstable against one.", "The values with spin–orbit coupling rest on a further run, with no atom moved. All the others leave it out.", "The hull is built from a list of measured and predicted phases of these elements, in the same method. Most of those were relaxed by a learned potential and then loosely by DFT, which in a few left the potential's cell as it was.", "In our tests the cohesive energies of 22 transition metals missed by 0.4 eV per atom on average, and a compound carries its elements' errors in proportion.", "The gap of a halide in r²SCAN+rVV10 is typically 25 to 35% too narrow, by our tests."], "values": {"formation_energy_eV_per_atom": -2.278, "energy_above_hull_meV_per_atom": 1, "cohesive_energy_eV_per_atom": 3.88, "band_gap_eV": 2.47, "gap_is_direct": false, "least_direct_gap_eV": 2.59, "density_g_per_cm3": 6.51, "volume_Å3_per_atom": 17.84, "magnetic_order": "none", "formation_energy_with_spin_orbit_eV_per_atom": -2.272, "band_gap_with_spin_orbit_eV": 2.41, "least_direct_gap_with_spin_orbit_eV": 2.53, "dimensions_of_bonding": 2, "is_polar": false, "nearest_neighbours_Å": {"Zr–F": 2.01, "Hg–O": 2.06}, "neighbours": {"Hg": "2 O at 2.06 Å (180° apart) and 4 F at 2.62 Å", "Zr": "6 F at 2.01 Å [ZrF₆ octahedron]", "O": "3 Hg at 2.06 Å", "F": "1 Zr at 2.01 Å and 2 Hg at 2.62 Å"}, "shortest_distances_of_other_pairs_Å": {"Hg–Hg": 3.42}, "lowest_mixture_of_other_formulas": [{"formula": "ZrF4", "space_group": "P2_1/c", "share_of_atoms": 0.417, "formation_energy_eV_per_atom": -4.088, "structure_is_from": "the Materials Project"}, {"formula": "Hg2OF2", "space_group": "Cmcm", "share_of_atoms": 0.417, "formation_energy_eV_per_atom": -1.203, "structure_is_from": "our own calculations"}, {"formula": "HgO", "space_group": "Pnma", "share_of_atoms": 0.167, "formation_energy_eV_per_atom": -0.448, "structure_is_from": "the Materials Project"}], "energy_above_that_mixture_meV_per_atom": 1}, "structure": {"cell": {"a": 6.84, "c": 5.285}, "sites": [["Hg", "3e", 0.5, 0, 0], ["Zr", "1b", 0, 0, 0.5], ["O", "2d", "1/3", "2/3", 0.1095], ["F", "6i", 0.139, 0.861, 0.7193]], "relaxed_in": "r²SCAN+rVV10", "before_relaxation": {"source": "a guess, made by putting other elements into another crystal's structure, and relaxing or resizing it with learned potentials", "space_group": "C2/m", "cell": {"a": 11.993, "b": 6.797, "c": 5.404, "beta": 90.07}, "sites": [["Hg", "2a", 0, 0, 0], ["Hg", "4e", 0.25, 0.25, 0], ["Zr", "2d", 0, 0.5, 0.5], ["O", "4i", 0.1654, 0, 0.8961], ["F", "4i", 0.3651, 0, 0.2756], ["F", "8j", 0.0716, 0.2901, 0.2892]]}}, "notes_on_the_results": {"notes": ["The crystal's relaxation began in space group C2/m with 12 atoms in the primitive cell, and ended within 0.03 Å of the higher symmetry of space group P-3m1.", "Through its 2 O and 4 F, Hg shares edges with 4 Hg, and corners with 4 Zr. Through its 6 F, Zr shares corners with 12 Hg.", "The strongest bonds, judged by their lengths, form layers and separate ZrF₆ groups, and the shortest contact between those is Hg–F at 2.62 Å.", "The formation energy is relative to solid Hg, ω-Zr (lower in r²SCAN+rVV10 than its usual form), O₂ molecules and F₂ molecules.", "No other structure of this formula was found to lie lower.", "No moments survive from a start with parallel spins.", "The band gap is indirect, from A to Γ. The least direct gap lies at Γ."]}, "run_times": {"relaxation_and_ground_state": ["The learned potential PET-MAD, first guess at the structure, which DFT may not use (12 atoms): 16 s on 4 vCPUs (Intel Xeon).", "r²SCAN+rVV10 single point, 2 runs (12 atoms): 5 s (30 k-points) and 15 s (48 k-points, spin-polarised) on 4 vCPUs (AMD EPYC).", "r²SCAN+rVV10 relaxation, 2 runs (12 atoms): 7 s (192 k-points, 2 steps) and 11 s (48 k-points, 8 steps) on 16 vCPUs (AMD EPYC).", "r²SCAN+rVV10 single point with band energies (12 atoms, 48 k-points, bands at 91 k-points): 5 s on 16 vCPUs (AMD EPYC).", "r²SCAN+rVV10 single point with band energies (12 atoms, 48 k-points, bands at 11 k-points): 17 s on 4 vCPUs (AMD EPYC).", "r²SCAN+rVV10+SOC single point with band energies (12 atoms, 30 k-points, bands at 12 k-points): 9 s on 16 vCPUs (AMD EPYC).", "Together these used 12 vCPU-minutes."]}}